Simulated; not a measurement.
{"material": "amorphous Hf₀.₉B₀.₁O₁.₉₅ on monolayer MoS₂", "family": "amorphous insulators on monolayer channels", "design": {"channel": "MoS2", "host": "Hf", "guest": "B", "share": 0.1, "nitrogen": 0}, "what": "one periodic stack of amorphous Hf₀.₉B₀.₁O₁.₉₅ and monolayer MoS₂, with two interfaces", "formula": "Hf34Mo12B4H8O78S24", "method": "A stack is periodic, with one perfect trigonal prismatic sheet of 12 formula units between the two faces of a film of the insulator. The film was melted and quenched alone by the learned potential PET-MAD, with every mass set to 25 u, and four hydrogens on each face, which extra anions balance (two H₂O in an oxide). Restraints kept it within 21 Å, the anions apart, and each hydrogen on an anion near its face. That potential, with D3's dispersion, laid the sheet on the film and set the stack's height. Then r²SCAN+rVV10 relaxed its atoms for up to about eight steps at Γ, and r²SCAN at one other k-point lined up the sheet and the film's middle by the potentials at their atoms. The insulator's edges are medians over 6 cells of the glass alone, which PET-MAD quenched and r²SCAN relaxed. They are from PBE0 with 1/ε∞ of exact exchange, in one snapshot of PET-MAD's zero-point and 300 K vibrations. The sheet is cut from the 2H crystal, as r²SCAN+rVV10 relaxes that. Its edges are the free sheet's in HSE06, each moved as spin–orbit coupling moves r²SCAN's. The code is our DFT code, but for the crystal, the spin–orbit shifts and the glass's ε∞, which are VASP's.", "check_against_measurements": {"summary": "This method failed its check, against 20 barriers for holes by photoemission on MoS₂ and WS₂ of one or more layers. A change of insulator was 1.31 eV off (root mean square), where 0.5 was allowed and predicting no change gives 1.28. The values were 1.0 eV off, and the worst, one each of TiO₂ and ZnO, 2.5 eV. Three changes of channel on silica were 0.95 eV off, against 0.57. Six conduction edges by internal photoemission were from 0.4 eV too low to 1.4 eV too high. These figures are from before hydrogen was tethered to the anions in the melt. The channel's gap, which the barrier for electrons subtracts, is unchecked, as are the density, the permittivity and the bonds.", "properties": {}}, "caveats": ["The barriers rest on the dipoles of the film's faces, which the potential and the assumed amount of hydrogen set, and the standard errors leave that out. The potential feels no long-range field, and nothing keeps a film unpolarised. So a stack's barriers are for the film's middle, between faces whose own can differ by 2 eV. An insulator that is grown on a sheet may meet it quite differently, and its screening of the sheet's gap isn't included.", "A stack has a gap if r²SCAN gives it over 0.3 eV at its one k-point. The others are averaged in, and the mean is unsound if they are the majority.", "By our own rule, a cell is partly crystallised if its cations' strongest Bragg peak is over half a perfect crystal's. Glassy ones have 0.15 to 0.4 of it, and some lie between.", "The hybrid's gaps of these glasses can miss those of real films by about 2 eV either way. Silica's is 9.9 eV against a measured 8.9 (Afanas'ev and Stesmans, 2000).", "The quick quench leaves defects in some films, such as molecules of water, or silicon with under four anions."], "against_photoemission": "This very pair wasn't compared. In the check's HfO₂ on multilayer MoS₂, the barrier for holes is 0.19 eV above the median of 2 series of measurements (whose values span 0.2 eV). This design may miss by another amount.", "this_stack": {"electron_barrier_ev": 2.41, "hole_barrier_ev": 1.774, "r2scan_gap_at_one_k_point_ev": 2.125}, "mean_of_all_stacks": {"electron_barrier_ev": 2.226, "hole_barrier_ev": 1.955, "percent_with_a_gap": 100.0}, "partly_crystallised": false, "strongest_bragg_peak_of_the_cations": 0.272, "closest_pair_across_without_hydrogen": {"atoms": "S–O", "angstrom": 2.77}, "hydrogens_on_no_anion": 0, "oxygens_with_two_or_more_hydrogens": 0, "quench_ps": 13.8, "structure_from_learned_potential": {"lattice_angstrom": [[11.0, 0.0, 0.0], [-5.5, 9.526, 0.0], [0.0, 0.0, 23.054]], "sites_fractional": [["Mo", 0.1601, 0.6722, 0.0633], ["S", 0.8275, 0.3388, 0.9966], ["S", 0.8273, 0.3385, 0.1309], ["Mo", 0.3267, 0.0051, 0.0631], ["S", 0.9929, 0.6713, 0.9957], ["S", 0.9941, 0.6738, 0.1306], ["Mo", 0.1604, 0.1708, 0.0624], ["S", 0.8256, 0.837, 0.9958], ["S", 0.8284, 0.8403, 0.1308], ["Mo", 0.3272, 0.5057, 0.0634], ["S", 0.9929, 0.1715, 0.9954], ["S", 0.9917, 0.1698, 0.1288], ["Mo", 0.4935, 0.8389, 0.0633], ["S", 0.1601, 0.5051, 0.9958], ["S", 0.1601, 0.5056, 0.1307], ["Mo", 0.4934, 0.3383, 0.0638], ["S", 0.1603, 0.0044, 0.9951], ["S", 0.1599, 0.0053, 0.1301], ["Mo", 0.6601, 0.6738, 0.0647], ["S", 0.328, 0.3393, 0.9957], ["S", 0.3267, 0.3382, 0.1304], ["Mo", 0.8251, 0.0033, 0.0625], ["S", 0.4942, 0.6725, 0.9963], ["S", 0.4924, 0.6729, 0.1313], ["Mo", 0.6601, 0.1713, 0.0632], ["S", 0.3273, 0.8384, 0.996], ["S", 0.3269, 0.8391, 0.1306], ["Mo", 0.827, 0.5059, 0.0639], ["S", 0.494, 0.1728, 0.9959], ["S", 0.4933, 0.1714, 0.1309], ["Mo", 0.9935, 0.8388, 0.0627], ["S", 0.6589, 0.5082, 0.9986], ["S", 0.6601, 0.5058, 0.1318], ["Mo", 0.9937, 0.3387, 0.0632], ["S", 0.6592, 0.0049, 0.995], ["S", 0.6602, 0.0051, 0.1304], ["O", 0.0934, 0.4783, 0.4586], ["B", 0.5571, 0.288, 0.7291], ["O", 0.3601, 0.3214, 0.5854], ["O", 0.6137, 0.8244, 0.8213], ["Hf", 0.2058, 0.8, 0.4388], ["O", 0.1436, 0.0884, 0.6078], ["O", 0.5205, 0.7132, 0.3935], ["O", 0.9219, 0.1135, 0.5972], ["O", 0.1521, 0.2826, 0.244], ["Hf", 0.7103, 0.0173, 0.561], ["O", 0.1053, 0.6719, 0.5131], ["O", 0.4589, 0.4675, 0.3006], ["Hf", 0.7021, 0.0501, 0.8018], ["O", 0.2985, 0.4672, 0.522], ["O", 0.9858, 0.1043, 0.7043], ["Hf", 0.0778, 0.437, 0.7986], ["O", 0.5175, 0.295, 0.7907], ["O", 0.549, 0.1653, 0.3068], ["B", 0.0635, 0.5298, 0.5098], ["O", 0.6922, 0.8907, 0.4937], ["O", 0.2707, 0.9282, 0.28], ["O", 0.195, 0.6433, 0.7547], ["O", 0.4474, 0.5204, 0.8347], ["O", 0.5803, 0.6465, 0.7369], ["Hf", 0.1466, 0.2556, 0.5646], ["O", 0.0599, 0.6228, 0.262], ["Hf", 0.0618, 0.7293, 0.7668], ["O", 0.2161, 0.4916, 0.3437], ["Hf", 0.5652, 0.9022, 0.438], ["O", 0.7479, 0.1057, 0.7226], ["O", 0.6749, 0.6104, 0.6301], ["O", 0.8687, 0.0087, 0.8149], ["O", 0.4198, 0.7316, 0.7006], ["O", 0.1419, 0.2859, 0.8113], ["O", 0.242, 0.193, 0.7171], ["O", 0.7204, 0.1067, 0.4012], ["O", 0.8009, 0.8351, 0.703], ["O", 0.269, 0.8862, 0.8539], ["O", 0.822, 0.1919, 0.5086], ["O", 0.2947, 0.4823, 0.7418], ["O", 0.9084, 0.361, 0.3544], ["Hf", 0.1555, 0.824, 0.5824], ["O", 0.7093, 0.4697, 0.3616], ["Hf", 0.2335, 0.3302, 0.3185], ["O", 0.2581, 0.5911, 0.8532], ["O", 0.7567, 0.222, 0.6132], ["Hf", 0.775, 0.337, 0.5422], ["O", 0.7523, 0.8564, 0.5951], ["Hf", 0.3929, 0.0535, 0.8014], ["O", 0.5089, 0.2242, 0.4144], ["O", 0.2241, 0.7294, 0.6375], ["Hf", 0.0703, 0.557, 0.3382], ["O", 0.3715, 0.7496, 0.4746], ["O", 0.804, 0.3729, 0.451], ["O", 0.4148, 0.9647, 0.4127], ["O", 0.9679, 0.5429, 0.817], ["Hf", 0.5906, 0.7405, 0.6573], ["Hf", 0.2174, 0.5507, 0.6745], ["O", 0.8036, 0.5399, 0.5334], ["O", 0.7109, 0.3662, 0.727], ["O", 0.2537, 0.7057, 0.3766], ["B", 0.4051, 0.5592, 0.5599], ["O", 0.2691, 0.1802, 0.3488], ["O", 0.3923, 0.5989, 0.6137], ["Hf", 0.4357, 0.1016, 0.4853], ["Hf", 0.3113, 0.5794, 0.4255], ["O", 0.9946, 0.8702, 0.7907], ["Hf", 0.8254, 0.5656, 0.4371], ["O", 0.2623, 0.1371, 0.8202], ["Hf", 0.9042, 0.2285, 0.6697], ["O", 0.0591, 0.2025, 0.4852], ["Hf", 0.9242, 0.2514, 0.4314], ["O", 0.9379, 0.6554, 0.6996], ["O", 0.9663, 0.8088, 0.5929], ["O", 0.7622, 0.6042, 0.7923], ["O", 0.9287, 0.9652, 0.413], ["O", 0.3253, 0.997, 0.6221], ["O", 0.5689, 0.9184, 0.6305], ["O", 0.0163, 0.4082, 0.7144], ["O", 0.181, 0.9548, 0.4036], ["B", 0.8637, 0.8284, 0.4228], ["O", 0.1238, 0.3654, 0.6278], ["Hf", 0.7573, 0.6913, 0.5485], ["O", 0.9888, 0.4478, 0.5538], ["Hf", 0.3439, 0.186, 0.6487], ["Hf", 0.9427, 0.9612, 0.6391], ["O", 0.0122, 0.6593, 0.3977], ["O", 0.0687, 0.2299, 0.3763], ["O", 0.48, 0.141, 0.7096], ["Hf", 0.5804, 0.5657, 0.3753], ["O", 0.385, 0.4376, 0.4154], ["Hf", 0.3525, 0.3418, 0.7803], ["O", 0.5576, 0.2836, 0.5311], ["Hf", 0.3617, 0.0615, 0.345], ["Hf", 0.0664, 0.085, 0.7818], ["O", 0.8841, 0.7719, 0.4743], ["Hf", 0.4049, 0.9118, 0.6838], ["Hf", 0.4193, 0.6821, 0.7867], ["O", 0.5361, 0.5996, 0.5382], ["O", 0.2459, 0.9086, 0.738], ["O", 0.7203, 0.4246, 0.8956], ["O", 0.2932, 0.1901, 0.4835], ["Hf", 0.728, 0.5576, 0.7063], ["Hf", 0.13, 0.1102, 0.4222], ["O", 0.5076, 0.3689, 0.6958], ["O", 0.6287, 0.531, 0.4572], ["O", 0.872, 0.2763, 0.82], ["Hf", 0.686, 0.2713, 0.3666], ["O", 0.5537, 0.0226, 0.513], ["O", 0.4799, 0.9254, 0.7709], ["Hf", 0.4508, 0.3877, 0.4997], ["O", 0.7829, 0.7276, 0.3829], ["O", 0.6024, 0.1476, 0.8355], ["O", 0.2528, 0.9318, 0.5119], ["Hf", 0.7525, 0.3718, 0.8195], ["Hf", 0.7699, 0.7923, 0.7885], ["H", 0.3245, 0.9363, 0.2458], ["H", 0.4975, 0.4601, 0.2642], ["H", 0.0836, 0.2335, 0.2141], ["H", 0.1139, 0.7235, 0.2558], ["H", 0.2368, 0.6616, 0.8673], ["H", 0.2333, 0.9021, 0.8895], ["H", 0.7727, 0.5221, 0.906], ["H", 0.4168, 0.5139, 0.8743]]}, "structure_after_r2scan": {"lattice_angstrom": [[11.0, 0.0, 0.0], [-5.5, 9.526, 0.0], [0.0, 0.0, 23.054]], "sites_fractional": [["Mo", 0.1026, 0.637, 0.061], ["S", 0.7703, 0.3045, 0.9936], ["S", 0.7697, 0.3034, 0.1291], ["Mo", 0.27, 0.9708, 0.0604], ["S", 0.9356, 0.6364, 0.9934], ["S", 0.9369, 0.6378, 0.129], ["Mo", 0.1037, 0.1374, 0.0601], ["S", 0.769, 0.8031, 0.9934], ["S", 0.7708, 0.805, 0.129], ["Mo", 0.2697, 0.4706, 0.0605], ["S", 0.9359, 0.1374, 0.9928], ["S", 0.9373, 0.1373, 0.1282], ["Mo", 0.4366, 0.8042, 0.0607], ["S", 0.1023, 0.4703, 0.9929], ["S", 0.1035, 0.4708, 0.1286], ["Mo", 0.4362, 0.3035, 0.0607], ["S", 0.1027, 0.9699, 0.9925], ["S", 0.1039, 0.9713, 0.1282], ["Mo", 0.6026, 0.638, 0.0621], ["S", 0.2703, 0.3043, 0.9922], ["S", 0.2707, 0.3041, 0.1274], ["Mo", 0.7697, 0.9706, 0.0609], ["S", 0.4374, 0.6376, 0.9932], ["S", 0.4348, 0.6372, 0.129], ["Mo", 0.6035, 0.1373, 0.0608], ["S", 0.2694, 0.8032, 0.993], ["S", 0.2699, 0.8045, 0.1284], ["Mo", 0.7698, 0.4706, 0.0616], ["S", 0.4374, 0.1377, 0.9925], ["S", 0.4363, 0.1367, 0.1284], ["Mo", 0.9366, 0.8038, 0.061], ["S", 0.6024, 0.4723, 0.9952], ["S", 0.6019, 0.4698, 0.1295], ["Mo", 0.9365, 0.3041, 0.0611], ["S", 0.6035, 0.9709, 0.9928], ["S", 0.603, 0.9705, 0.1285], ["O", 0.1123, 0.489, 0.4591], ["B", 0.5762, 0.3052, 0.7309], ["O", 0.379, 0.33, 0.5864], ["O", 0.6316, 0.8403, 0.8228], ["Hf", 0.2227, 0.8076, 0.4395], ["O", 0.1623, 0.0979, 0.6104], ["O", 0.5377, 0.721, 0.3941], ["O", 0.9402, 0.1226, 0.5983], ["O", 0.1495, 0.2808, 0.246], ["Hf", 0.7294, 0.0256, 0.5612], ["O", 0.1239, 0.682, 0.5145], ["O", 0.4729, 0.4728, 0.3005], ["Hf", 0.7198, 0.065, 0.8029], ["O", 0.3171, 0.475, 0.5237], ["O", 0.0013, 0.1124, 0.7053], ["Hf", 0.093, 0.4497, 0.7999], ["O", 0.5349, 0.31, 0.792], ["O", 0.5676, 0.1733, 0.3071], ["B", 0.0826, 0.54, 0.5106], ["O", 0.7116, 0.8998, 0.4938], ["O", 0.2885, 0.9375, 0.2808], ["O", 0.2135, 0.6554, 0.755], ["O", 0.4632, 0.5334, 0.8374], ["O", 0.5973, 0.6644, 0.7397], ["Hf", 0.1649, 0.2654, 0.5658], ["O", 0.0835, 0.6392, 0.2632], ["Hf", 0.0907, 0.7502, 0.7707], ["O", 0.2331, 0.4992, 0.3439], ["Hf", 0.5827, 0.91, 0.4386], ["O", 0.7649, 0.1166, 0.7234], ["O", 0.6932, 0.6202, 0.6319], ["O", 0.8867, 0.0241, 0.8153], ["O", 0.4372, 0.7442, 0.7008], ["O", 0.1606, 0.3006, 0.8122], ["O", 0.2593, 0.2064, 0.7189], ["O", 0.7377, 0.1154, 0.4018], ["O", 0.8207, 0.8382, 0.7044], ["O", 0.2618, 0.8819, 0.8453], ["O", 0.8404, 0.2002, 0.5091], ["O", 0.3156, 0.4963, 0.7416], ["O", 0.9272, 0.3698, 0.3548], ["Hf", 0.1767, 0.8368, 0.5837], ["O", 0.7279, 0.4786, 0.3616], ["Hf", 0.2467, 0.3365, 0.3183], ["O", 0.2746, 0.6035, 0.854], ["O", 0.776, 0.2328, 0.6138], ["Hf", 0.7926, 0.3454, 0.5424], ["O", 0.7704, 0.8661, 0.5966], ["Hf", 0.4109, 0.0694, 0.7999], ["O", 0.5263, 0.231, 0.4142], ["O", 0.2454, 0.7412, 0.6372], ["Hf", 0.0886, 0.5666, 0.339], ["O", 0.3886, 0.7573, 0.4749], ["O", 0.8212, 0.381, 0.4513], ["O", 0.4323, 0.9717, 0.4129], ["O", 0.9868, 0.5577, 0.8186], ["Hf", 0.6078, 0.7504, 0.6586], ["Hf", 0.2355, 0.5613, 0.675], ["O", 0.82, 0.5478, 0.5339], ["O", 0.7306, 0.382, 0.7299], ["O", 0.2714, 0.714, 0.377], ["B", 0.4251, 0.566, 0.5612], ["O", 0.2854, 0.1883, 0.3483], ["O", 0.413, 0.6074, 0.615], ["Hf", 0.4534, 0.1085, 0.4858], ["Hf", 0.3293, 0.5873, 0.4257], ["O", 0.0118, 0.8843, 0.7925], ["Hf", 0.8425, 0.5743, 0.4378], ["O", 0.2803, 0.1493, 0.8218], ["Hf", 0.9226, 0.2386, 0.6705], ["O", 0.0781, 0.2113, 0.486], ["Hf", 0.9415, 0.2591, 0.4322], ["O", 0.9614, 0.671, 0.7036], ["O", 0.9847, 0.8177, 0.594], ["O", 0.7748, 0.6157, 0.7951], ["O", 0.9476, 0.9745, 0.4141], ["O", 0.3496, 0.0118, 0.6214], ["O", 0.5894, 0.9296, 0.6311], ["O", 0.035, 0.4178, 0.7156], ["O", 0.2017, 0.9657, 0.405], ["B", 0.88, 0.8371, 0.4236], ["O", 0.142, 0.3749, 0.6287], ["Hf", 0.7789, 0.7013, 0.5513], ["O", 0.0064, 0.4558, 0.5539], ["Hf", 0.3624, 0.1978, 0.6507], ["Hf", 0.961, 0.9705, 0.6407], ["O", 0.0297, 0.6677, 0.3983], ["O", 0.0876, 0.2396, 0.3772], ["O", 0.4988, 0.1562, 0.7122], ["Hf", 0.5973, 0.5727, 0.3754], ["O", 0.4014, 0.4445, 0.4155], ["Hf", 0.3702, 0.3574, 0.7814], ["O", 0.5756, 0.2908, 0.5309], ["Hf", 0.3812, 0.0721, 0.3459], ["Hf", 0.085, 0.0991, 0.7835], ["O", 0.8991, 0.7794, 0.4751], ["Hf", 0.4264, 0.9244, 0.6832], ["Hf", 0.4384, 0.6974, 0.787], ["O", 0.5559, 0.6061, 0.5388], ["O", 0.2648, 0.9258, 0.7347], ["O", 0.7274, 0.4452, 0.8954], ["O", 0.3119, 0.1979, 0.4841], ["Hf", 0.7536, 0.5766, 0.7083], ["Hf", 0.1496, 0.1201, 0.4229], ["O", 0.5263, 0.3835, 0.697], ["O", 0.6439, 0.5347, 0.4561], ["O", 0.8871, 0.2904, 0.8218], ["Hf", 0.7048, 0.2806, 0.3668], ["O", 0.5721, 0.0302, 0.5132], ["O", 0.4951, 0.9369, 0.7713], ["Hf", 0.4693, 0.395, 0.5], ["O", 0.7991, 0.736, 0.3837], ["O", 0.6165, 0.1596, 0.8364], ["O", 0.2704, 0.9405, 0.5124], ["Hf", 0.7701, 0.39, 0.8213], ["Hf", 0.7885, 0.8069, 0.7909], ["H", 0.343, 0.945, 0.247], ["H", 0.5133, 0.4623, 0.265], ["H", 0.0679, 0.2174, 0.2243], ["H", 0.1396, 0.7411, 0.2596], ["H", 0.2517, 0.6742, 0.8664], ["H", 0.223, 0.8965, 0.8804], ["H", 0.7066, 0.5204, 0.8935], ["H", 0.4199, 0.5269, 0.8746]]}, "definitions": "The barrier for holes is the channel's valence edge less the insulator's, and that for electrons is the insulator's conduction edge less the channel's. By our own rule, the glass's valence edge passes over one filled level for every 20 anions, which in oxides usually puts it 0.2 to 0.7 eV under the highest, and with nitrogen can put it further. Its conduction edge passes over up to as many empty levels that are spread over fewer than ten atoms.", "run_times": ["r²SCAN and HSE06 on the channel in our DFT code, 2 runs (3 to 12 atoms): 8 to 30 s each on 16 vCPUs (AMD EPYC, Intel Xeon).", "melt, quench and vibrations of the glass with PET-MAD, 6 runs (103 atoms): 1,745 to 2,161 s each on 4 vCPUs (AMD EPYC).", "r²SCAN relaxation of the glass in our DFT code, 6 runs (103 atoms): 133 to 695 s each on 16 vCPUs (AMD EPYC, Intel Xeon).", "levels of the glass in our DFT code, once with HSE06 and twice with dielectric-dependent PBE0, 6 runs (103 atoms): 471 to 980 s each on 16 vCPUs (AMD EPYC).", "melt and quench of the film with PET-MAD, 16 runs (124 atoms): 748 to 2,413 s each on 4 vCPUs (AMD EPYC, Intel Xeon).", "relaxation of the sheet on the film with PET-MAD and D3, 16 runs (160 atoms): 231 to 644 s each on 4 vCPUs (AMD EPYC, Intel Xeon).", "r²SCAN+rVV10 relaxation of the stack in our DFT code, 15 runs (160 atoms): 90 to 228 s each on 16 vCPUs (AMD EPYC, Intel Xeon).", "r²SCAN+rVV10 relaxation of the stack in our DFT code, with no result as it stopped with an error, 2 runs: 203 s each on 16 vCPUs (Intel Xeon)."]}